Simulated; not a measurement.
{"formula": "Ta2AlB6", "space_group": "P6/mmm", "property": "relaxed structure and formation energy", "method": {"name": "r²SCAN", "program": "dft", "known_error": "On alloys and other crystals with few anions or none in our tests, it missed measured formation enthalpies by 0.05 eV per atom and volumes by 1.5% on average. Its competing phases and elements may have used any of our builds. Put on one zero, their energies agreed within 0.13 meV per atom in nine of ten, but about one magnetic run in fifty ended in another state."}, "notes": ["A learned potential took the relaxation's first steps, and DFT finished it. No distortion of lower symmetry was looked for, except any that an order of spins or orbitals brings, so the crystal may be unstable against one.", "The values with spin–orbit coupling rest on a further run, with no atom moved. All the others leave it out.", "The hull is built from a list of measured and predicted phases of these elements, in the same method. Most of those were relaxed by a learned potential and then loosely by DFT, which in a few left the potential's cell as it was.", "In our tests the cohesive energies of 22 transition metals missed by 0.4 eV per atom on average, and a compound carries its elements' errors in proportion.", "The states at the Fermi level are averaged over about 0.1 eV.", "The formation energy is relative to bcc Ta, fcc Al and α-rhombohedral B.", "Our list of phases has no other structure of this formula, so none was compared."], "structure": {"cell": {"a": 5.273, "c": 3.316}, "sites": [["Ta", "2c", "1/3", "2/3", 0], ["Al", "1a", 0, 0, 0], ["B", "6k", 0.3297, 0, 0.5]], "relaxed_in": "r²SCAN", "before_relaxation": {"source": "a calculated one from the Alexandria database", "space_group": "P6/mmm", "cell": {"a": 5.296, "c": 3.336}, "sites": [["Ta", "2c", "1/3", "2/3", 0], ["Al", "1a", 0, 0, 0], ["B", "6k", 0.3296, 0, 0.5]]}}, "values": {"formation_energy_eV_per_atom": -0.44, "energy_above_hull_meV_per_atom": 110, "cohesive_energy_eV_per_atom": 6.73, "band_gap_eV": 0.0, "states_at_fermi_level_per_eV_per_atom": 0.22, "unenhanced_sommerfeld_coefficient_mJ_per_K2_per_mol_of_atoms": 0.52, "density_g_per_cm3": 9.44, "volume_Å3_per_atom": 8.87, "magnetic_order": "none", "formation_energy_with_spin_orbit_eV_per_atom": -0.436, "band_gap_with_spin_orbit_eV": 0.0, "states_at_fermi_level_with_spin_orbit_per_eV_per_atom": 0.22, "dimensions_of_bonding": 3, "is_polar": false, "nearest_neighbours_Å": {"B–B": 1.74, "Al–B": 2.4, "Ta–B": 2.42}, "neighbours": {"Ta": "12 B at 2.42 Å, 3 Al at 3.04 Å and 5 Ta (3 at 3.04 and 2 at 3.32 Å)", "Al": "12 B at 2.40 Å and 6 Ta at 3.04 Å", "B": "3 B (2 at 1.74 and 1 at 1.80 Å), 2 Al at 2.40 Å and 4 Ta at 2.42 Å"}, "shortest_distances_of_other_pairs_Å": {"Al–Al": 3.32}, "lowest_mixture_of_other_formulas": [{"formula": "Ta5B12", "space_group": "R-3m", "share_of_atoms": 0.756, "formation_energy_eV_per_atom": -0.711, "structure_is_from": "our own calculations"}, {"formula": "Al23B50", "space_group": "P-1", "share_of_atoms": 0.195, "formation_energy_eV_per_atom": -0.065, "structure_is_from": "the Materials Project"}, {"formula": "Al", "share_of_atoms": 0.05}], "energy_above_that_mixture_meV_per_atom": 110}, "notes_on_the_results": {"notes": ["The relaxed crystal is itself among the listed phases, one from Alexandria.", "No moments survive from a start with parallel spins."]}, "run_times": {"relaxation_and_ground_state": ["The learned potential PET-MAD, first guess at the structure, which DFT may not use (9 atoms): 15 s on 4 vCPUs (AMD EPYC).", "r²SCAN single point, 4 runs (9 atoms): from 6 s (539 k-points, spin-polarised, light settings) to 9 s (1,500 k-points) on 4 vCPUs (AMD EPYC), summing to 28 s.", "r²SCAN relaxation (9 atoms, 588 k-points, 6 steps): 10 s on 4 vCPUs (AMD EPYC).", "r²SCAN relaxation (9 atoms, 1,500 k-points, 5 steps): 7 s on 16 vCPUs (AMD EPYC).", "r²SCAN single point with band energies (9 atoms, 768 k-points, bands at 251 k-points): 11 s on 4 vCPUs (AMD EPYC).", "r²SCAN single point with density of states (9 atoms, 324 k-points, 2,592-point k-mesh for the density of states): 9 s on 4 vCPUs (AMD EPYC).", "r²SCAN+SOC single point with density of states (9 atoms, 324 k-points, 2,592-point k-mesh for the density of states): 15 s on 16 vCPUs (AMD EPYC).", "Together these used 11 vCPU-minutes."]}}